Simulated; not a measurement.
{"property": "segregation of a dopant, solute or vacancy to a planar fault", "host": "Ru", "host_structure": "fcc", "fault": "intrinsic stacking fault on (1 1 1)", "guest": "Pd on a site of Ru", "series": ["Guests on sites of Ru at the intrinsic stacking fault on (1 1 1) in fcc Ru"], "definition": "A segregation energy is that of the cell with the guest at a site, less that with it at the reference, 12.0 Å from the fault's middle. A negative one means that the fault binds the guest.", "method": "r²SCAN in VASP 6.6.1, with plane waves and PAW, in a fixed periodic cell of 132 sites, in which the faults lie 24 Å apart and the guest 9.3 Å from its images. The learned potential PET-MAD, which knows no charge, relaxed 15 starts, with the guest or its neighbours pushed off each site. r²SCAN relaxed every atom, from each ideal site, with no shake to break a start's symmetry. It took the PAW files Ru and Pd, and our own optimiser moved the atoms. Any Bader charges are critic2's, on VASP's grid, and any moments are within the PAW spheres. The plane waves had a cutoff of 350 eV, with Gaussian smearing of 0.2 eV, and energies are taken to zero width. It was relaxed on 4×4×1 k-points, and its energy is on 7×7×2. Each final structure was run with and without spin, on the coarser mesh, and the lower state kept. PBEsol and RPBE repeated the main sites as single points on r²SCAN's structures, at 350 and 350 eV. The structures were scaled by 0.993 for PBEsol and 1.009 for RPBE, which brings the pure host to that functional's own volume. There is no spin–orbit coupling, and no vibration or temperature. Neighbours are listed out to 3.27 Å, or to 1.22 times the nearest one's distance if that is more. The clean fault's and the perfect crystal's values are from smaller cells, with their own meshes and cutoffs.", "known_errors": "No segregation energy has been checked directly. The changes that they imply in an intrinsic fault's energy missed their check against four measured alloys of Cu and Ag, with 5 to 10% of solute: all fell, as measured, but the median error was 75% (8 mJ/m²), and the three of Cu fell too far. Wider or longer cells, or denser k-meshes, moved the energies of ten substitutional solutes in nonmagnetic elemental metals by 0.005 eV (5%) on average, and at most by 0.02. Larger cells weren't tried in compounds. A search with three times the starts and no symmetry changed one of 13 cases drawn at random, none of them an interstitial, by over 0.01 eV. That was Ni in TiN, by 0.06, which can leave its site in several directions. A metal's expansion is an estimate, corrected by the finer mesh's stress and a guessed stiffness, and can differ by 0.05 Å from its relaxed structure's. Any checks and tests that are quoted were made in another program, our DFT code, on like cells. On six nonmagnetic solutes in metals, the two programs' segregation energies differed on average by 0.005 eV (6%) in r²SCAN, and 0.006 (9%) in PBEsol and RPBE.", "segregation_energy_on_the_site_nearest_the_fault's_middle_eV": {"r2SCAN": 0.441, "PBEsol": 0.419, "RPBE": 0.412}, "agreement": "The methods agree on the sign. They span 0.029, or 7% of their mean size.", "lowest_site_near_the_fault": {"height_ang": -5.43, "segregation_energy_eV": {"r2SCAN": -0.05, "PBEsol": -0.048, "RPBE": -0.047}}, "sites": [{"height_ang": -1.05, "segregation_energy_eV": {"r2SCAN": 0.441, "PBEsol": 0.419, "RPBE": 0.412}, "r2SCAN": {"without_the_guest": {"stacking": "hexagonal", "neighbours_ang": "3 Ru at 2.614, 3 Ru at 2.658, 6 Ru at 2.677"}, "neighbours_ang": "3 Ru at 2.668, 6 Ru at 2.691, 3 Ru at 2.696", "move_off_the_site_ang": 0.03, "bader_charge_e": -0.2, "segregation_on_the_coarser_mesh_eV": 0.452}}, {"height_ang": -3.22, "segregation_energy_eV": {"r2SCAN": 0.089, "PBEsol": 0.089, "RPBE": 0.081}, "r2SCAN": {"without_the_guest": {"stacking": "cubic", "neighbours_ang": "3 Ru at 2.658, 6 Ru at 2.677, 3 Ru at 2.696"}, "neighbours_ang": "3 Ru at 2.696, 9 Ru at 2.716", "move_off_the_site_ang": 0.02, "bader_charge_e": -0.2, "segregation_on_the_coarser_mesh_eV": 0.123}}, {"height_ang": -5.43, "segregation_energy_eV": {"r2SCAN": -0.05, "PBEsol": -0.048, "RPBE": -0.047}, "r2SCAN": {"without_the_guest": {"stacking": "cubic", "neighbours_ang": "3 Ru at 2.666, 6 Ru at 2.677, 3 Ru at 2.696"}, "neighbours_ang": "9 Ru at 2.715, 3 Ru at 2.722", "move_off_the_site_ang": 0.01, "bader_charge_e": -0.2, "segregation_on_the_coarser_mesh_eV": -0.036}}, {"height_ang": -9.79, "segregation_energy_eV": {"r2SCAN": -0.016}, "r2SCAN": {"without_the_guest": {"stacking": "cubic", "neighbours_ang": "9 Ru at 2.676, 3 Ru at 2.682"}, "neighbours_ang": "9 Ru at 2.715, 3 Ru at 2.719", "move_off_the_site_ang": 0.0, "bader_charge_e": -0.2, "segregation_on_the_coarser_mesh_eV": -0.022}}, {"height_ang": -11.97, "role": "the reference", "stands_at_eV": 0.0, "r2SCAN": {"without_the_guest": {"stacking": "cubic", "neighbours_ang": "12 Ru at 2.676"}, "neighbours_ang": "12 Ru at 2.715", "move_off_the_site_ang": 0.0, "bader_charge_e": -0.2}}], "change_in_the_fault's_energy_for_each_percent_of_those_sites_mJ_per_m2": {"about": "It's an estimate for dilute guests spread at random, with no segregation. One part sums the energies on the 6 atomic planes of Ru nearest the fault, and is uncertain by about 2.5, from the reference alone. The other is from the fault's own stress, as each per cent changes the lattice by +0.03%, taken as alike along all axes.", "r2SCAN": 22.6, "its_parts": {"from_the_sites": 24.8, "from_the_lattice": -2.1}}, "relaxation_volume_at_the_reference_from_the_cell's_pressure_r2SCAN_ang3": 1.2, "clean_fault_r2SCAN": {"energy_mJ_per_m2": -605, "expansion_along_the_normal_ang": -0.1, "volume_for_each_site_ang3": 13.51}, "perfect_crystal_r2SCAN": {"space_group": "Fm-3m (225)", "unstrained_cell_to_which_the_indices_refer": {"a_ang": 3.786, "b_ang": 3.786, "c_ang": 3.786, "alpha": 90.0, "beta": 90.0, "gamma": 90.0}, "bulk_modulus_at_fixed_shape_and_sites_GPa": 333}, "structures_r2SCAN": {"about": "The atoms are those nearest the guest, in Å from it, with z along the fault's normal.", "cell_ang": [[8.031, -4.637, 0.0], [0.0, 9.273, 0.0], [0.0, 0.0, 23.945]], "at_a_height_of_-1.05_ang": ["Pd 0.000 0.000 0.000", "Ru 1.339 0.773 2.174", "Ru 0.000 -1.546 2.174", "Ru -1.339 0.773 2.174", "Ru 1.348 2.328 0.033", "Ru 2.691 0.004 0.033", "Ru -1.342 -2.332 0.033", "Ru 1.342 -2.332 0.033", "Ru -2.691 0.004 0.033", "Ru -1.348 2.328 0.033", "Ru 1.373 0.792 -2.181", "Ru 0.000 -1.585 -2.181", "Ru -1.373 0.792 -2.181", "Ru -2.675 -1.545 -2.120", "Ru 2.675 -1.545 -2.120", "Ru 0.000 3.089 -2.120", "Ru -2.675 -1.544 2.139", "Ru 2.675 -1.544 2.139", "Ru 0.000 3.088 2.139", "Ru 0.000 0.000 4.312", "Ru -1.337 -0.772 -4.344", "Ru 0.000 1.544 -4.344", "Ru 2.679 3.084 -2.137", "Ru 1.337 -0.772 -4.344", "Ru 4.010 0.778 -2.137", "Ru -1.331 -3.862 -2.137", "Ru 1.331 -3.862 -2.137", "Ru -4.010 0.778 -2.137", "Ru -2.679 3.084 -2.137", "Ru 1.339 -3.867 2.143"], "at_the_reference": ["Pd 0.000 0.000 0.000", "Ru 1.357 2.350 0.000", "Ru 2.714 0.000 0.000", "Ru -1.357 -2.350 0.000", "Ru 1.357 -2.350 0.000", "Ru -2.714 0.000 0.000", "Ru -1.357 2.350 0.000", "Ru 1.359 0.785 -2.217", "Ru -1.359 -0.785 2.217", "Ru 1.359 -0.785 2.217", "Ru 0.000 -1.570 -2.217", "Ru 0.000 1.570 2.217", "Ru -1.359 0.785 -2.217", "Ru 2.669 1.541 2.177", "Ru -2.669 -1.541 -2.177", "Ru 0.000 -3.082 2.177", "Ru 2.669 -1.541 -2.177", "Ru -2.669 1.541 2.177", "Ru 0.000 3.082 -2.177", "Ru -4.010 -0.773 2.189", "Ru 2.674 3.086 -2.189", "Ru -2.674 -3.086 2.189", "Ru 4.010 0.773 -2.189", "Ru -1.336 -3.859 -2.189", "Ru 2.674 -3.086 2.189", "Ru 1.336 -3.859 -2.189", "Ru 4.010 -0.773 2.189", "Ru -4.010 0.773 -2.189", "Ru -1.336 3.859 2.189", "Ru -2.674 3.086 -2.189"]}, "run_times": ["r²SCAN relaxation of the perfect crystal, in VASP (1 atoms): 294 s on 16 vCPUs (AMD EPYC).", "r²SCAN relaxation of a fault, with single points of it and of the perfect crystal, in VASP (11 atoms): 1,839 s on 32 vCPUs (AMD EPYC).", "a search of a guest's sites and forms on the learned potential PET-MAD (132 atoms): 54 s on 16 vCPUs (AMD EPYC).", "r²SCAN runs of the wide cell without a guest, in VASP, 2 runs (132 atoms): 3,127 to 8,462 s each on 32 vCPUs (AMD EPYC, Intel Xeon).", "r²SCAN relaxation and single point of a guest at one site, in VASP, 5 runs (132 atoms): 5,600 to 7,397 s each on 32 vCPUs (AMD EPYC).", "PBEsol search for the perfect crystal's volume, in VASP (1 atoms): 49 s on 16 vCPUs (AMD EPYC).", "PBEsol single points on r²SCAN's structures, in VASP, 4 runs (132 atoms): 2,137 to 4,125 s each on 32 vCPUs (AMD EPYC).", "RPBE search for the perfect crystal's volume, in VASP (1 atoms): 65 s on 16 vCPUs (AMD EPYC).", "RPBE single points on r²SCAN's structures, in VASP, 4 runs (132 atoms): 2,384 to 4,291 s each on 32 vCPUs (AMD EPYC, Intel Xeon)."]}